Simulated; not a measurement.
{"title": "On HfF₄(-111), one Hf atom takes 2 NMe₂ in exchange for the surface's halide", "sort": "ligand exchange", "process": "A model of a step in thermal atomic layer etching. Materials and reagents are varied systematically, so this pair needn't be a known or workable etch.", "surface": "HfF₄(-111). The reacting atom is one of the top Hf atoms, chosen for its low coordination. It starts with 6 F as neighbours, of which 2 F are terminal.", "notation": "Each energy is that of its equation's right side less the left, so it's negative where energy is released. What isn't in square brackets is a gas. NMe₂ is dimethylamide.", "series": [{"series": "On fluorides and fluorinated surfaces, a metal atom takes 2 NMe₂ in exchange for the surface's halide", "what_changes": "the surface", "here": "HfF₄(-111)"}, {"series": "On surfaces of HfF₄, a metal atom takes 2 NMe₂ in exchange for the surface's halide", "what_changes": "the face or the site", "here": "HfF₄(-111)"}, {"series": "On HfF₄(-111), one Hf atom takes 2 of an anionic ligand in exchange for the surface's halide", "what_changes": "the ligand", "here": "NMe₂"}, {"series": "On HfF₄(-111), one Hf atom takes one NMe₂ after another", "what_changes": "their number", "here": 2}], "method": {"slab": "The slab was cut from the crystal, at r²SCAN+rVV10's lattice, as a stoichiometric and nonpolar one whose ending the learned potential PET-MAD chose. Both its sides were relaxed in r²SCAN+rVV10 before its lowest atoms were held. For this record DFT relaxed all but the 69 held atoms of the slab's 195 (Hf₃₉F₁₅₆), in a periodic cell of 12.51 by 15.25 Å at 111° (1.78 nm²) that is 35 Å high.", "dft": "Plane-wave PAW DFT in our DFT code, with a cutoff of 570 eV (around which the plane waves fade out), the Γ point alone, Gaussian smearing of 0.02 eV and a dipole correction. Each gas is one molecule in a box, at the same cutoff. Structures were converged on r²SCAN+rVV10's own forces, to 0.03 eV/Å unless a doubt says otherwise, by our optimiser, in which a learned potential only chooses the next point. Each energy is then a single point with a search for lower electronic states, magnetic ones included. The values in HSE06-D3(BJ), rev-vdW-DF2, RPBE and ωB97M-V are such single points on r²SCAN+rVV10's structures, and not those methods' own minima or saddles. RPBE has no dispersion term, so can put a state that dispersion binds, as it does a large adsorbed molecule, far too high.", "search": "Each changed surface was searched with the potential PET-MAD-S 1.6, learned from r²SCAN without spin, with D3(BJ) added, in 144 to 480 relaxations from random starts, short hot dynamics, ligands placed anew and hops of anions. Only forms in which every ligand is whole and bonded to the reacting atom, and no other metal atom has moved by over 1.6 Å, were counted. Those counts include a deeper search, from new starts and with more moves of anions, for the surface with 2 NMe₂ on its Hf atom and 2 F fewer and the surface without its Hf atom and 4 F. The vacancy was also searched without the limit on moves, which gained 0.1 eV at most. Molecules' shapes and spins were searched with the learned potential OrbMol-v2. DFT relaxed the lowest one or few of each, and its own lowest is given. A lower form may exist.", "crystal": "The bulk crystal is HfF₄ in the space group C2/c, relaxed in r²SCAN+rVV10, with a 3×3×4 mesh of k-points."}, "known_errors": ["This sort missed our check against the temperatures at which chlorosilanes and TiCl₄ begin to etch fluoride powders, which tests only an order. Over 17 cases, the energy of an atom's whole removal from one flat face in r²SCAN+rVV10 put 28 of 38 like pairs (74%) in the measured order, where the mark was 75% and chance gives 50%. Those cases rest on seven slabs, and no other ligand or sort of surface was tested.", "A search with twice the effort and another seed led DFT to a form of one of the changed surfaces over 0.1 eV lower in 11 of 46 repeated cases (by up to 1.33 eV). Those repeats were made without any deeper search. On halides, slabs with 1.5 to 2.1 times the atoms changed 12 cases' energies by 0.076 eV on average (2.1% of their mean size), and by at most 0.22. VASP, on the same structures and where it found the same total moments, changed 26 cases' energies by 0.035 eV on average (1.3% of their mean size), and by at most 0.18. A finer k-mesh changed 24 cases' energies by 0.007 eV on average (0.2% of their mean size), and by at most 0.08.", "With two or more ligands on the atom, one search alone can miss a far lower form. ", "Molecules and crystals passed our check of the changes between like cases, against measured or tabulated enthalpies, which include the vibrations that these energies lack. r²SCAN+rVV10's mean errors, with their shares of the enthalpies' mean size, were 0.17 eV (5%) for 19 sublimations of halides, 0.10 eV (9%) for 13 gaseous dimers and adducts, 0.31 eV (33%) for 9 gas reactions that each exchange two to four F for Cl (half of it from InF₃ alone) and 0.33 eV (35%) for 4 reactions that form gaseous acetylacetonates. In the first two groups its values mostly lie above the enthalpies. On r²SCAN+rVV10's structures the four shares were 4, 8, 50 and 52% in HSE06-D3(BJ); 11, 10, 39 and 46% in rev-vdW-DF2; 43, 42, 41 and 53% in RPBE; 4, 5, 35 and 24% in ωB97M-V.", "Energies are electronic ones, extrapolated to no smearing, with no zero-point, thermal or entropy terms and no spin–orbit coupling. They hold for this slab and coverage, and the slab's size wasn't varied for this case.", "These are differences between minima. No barrier was calculated, nor any decomposition of the ligands, and each gas is the one written molecule, though some would condense or form larger ones."], "values": [{"quantity": "energy to take up the last ligand from its acid", "definition": "[the surface with 1 NMe₂ on its Hf atom and 1 F fewer] + HNMe₂ → [the surface with 2 NMe₂ on its Hf atom and 2 F fewer] + HF", "eV": {"r²SCAN+rVV10": 0.94, "HSE06-D3(BJ)": 0.86, "rev-vdW-DF2": 0.91, "RPBE": 1.31, "ωB97M-V": 0.91}, "agreement": "The 4 methods with dispersion agree on the sign, and span 0.08 eV, or 9% of r²SCAN+rVV10's value. RPBE, without dispersion, has the same sign as r²SCAN+rVV10."}, {"quantity": "energy for the atom to leave with its ligands", "definition": "[the surface with 2 NMe₂ on its Hf atom and 2 F fewer] → [the surface without its Hf atom and 4 F] + HfF₂(NMe₂)₂", "eV": {"r²SCAN+rVV10": 3.54, "HSE06-D3(BJ)": 3.4, "rev-vdW-DF2": 2.87, "RPBE": 1.08, "ωB97M-V": 3.55}, "agreement": "The 4 methods with dispersion agree on the sign, and span 0.68 eV, or 19% of r²SCAN+rVV10's value. RPBE, without dispersion, has the same sign as r²SCAN+rVV10."}, {"quantity": "energy for the atom to leave as its plain halide", "definition": "[the starting surface] → [the surface without its Hf atom and 4 F] + HfF₄", "eV": {"r²SCAN+rVV10": 2.96, "HSE06-D3(BJ)": 2.79, "rev-vdW-DF2": 2.35, "RPBE": 1.16, "ωB97M-V": 2.95}, "agreement": "The 4 methods with dispersion agree on the sign, and span 0.61 eV, or 21% of r²SCAN+rVV10's value. RPBE, without dispersion, has the same sign as r²SCAN+rVV10."}, {"quantity": "energy of the whole removal from this site", "definition": "[the starting surface] + 2 HNMe₂ → [the surface without its Hf atom and 4 F] + HfF₂(NMe₂)₂ + 2 HF", "eV": {"r²SCAN+rVV10": 5.22, "HSE06-D3(BJ)": 4.93, "rev-vdW-DF2": 4.51, "RPBE": 3.6, "ωB97M-V": 5.2}, "agreement": "The 4 methods with dispersion agree on the sign, and span 0.71 eV, or 14% of r²SCAN+rVV10's value. RPBE, without dispersion, has the same sign as r²SCAN+rVV10."}, {"quantity": "energy of the whole removal from the bulk crystal", "definition": "[one Hf atom's share of the bulk crystal] + 2 HNMe₂ → HfF₂(NMe₂)₂ + 2 HF", "eV": {"r²SCAN+rVV10": 4.98, "HSE06-D3(BJ)": 4.52, "rev-vdW-DF2": 4.14, "RPBE": 2.92, "ωB97M-V": 5.02}, "agreement": "The 4 methods with dispersion agree on the sign, and span 0.88 eV, or 18% of r²SCAN+rVV10's value. RPBE, without dispersion, has the same sign as r²SCAN+rVV10."}, {"quantity": "energy to take up the last ligand from another reagent", "definition": "[the surface with 1 NMe₂ on its Hf atom and 1 F fewer] + Ga(NMe₂)₃ → [the surface with 2 NMe₂ on its Hf atom and 2 F fewer] + GaF(NMe₂)₂", "eV": {"r²SCAN+rVV10": 0.2, "HSE06-D3(BJ)": 0.17, "rev-vdW-DF2": 0.22, "RPBE": 0.4, "ωB97M-V": 0.21}, "agreement": "The 4 methods with dispersion agree on the sign, and span 0.05 eV, or 25% of r²SCAN+rVV10's value. RPBE, without dispersion, has the same sign as r²SCAN+rVV10."}, {"quantity": "energy of the whole removal from this site by that reagent", "definition": "[the starting surface] + 2 Ga(NMe₂)₃ → [the surface without its Hf atom and 4 F] + HfF₂(NMe₂)₂ + 2 GaF(NMe₂)₂", "eV": {"r²SCAN+rVV10": 3.75, "HSE06-D3(BJ)": 3.57, "rev-vdW-DF2": 3.13, "RPBE": 1.77, "ωB97M-V": 3.8}, "agreement": "The 4 methods with dispersion agree on the sign, and span 0.67 eV, or 18% of r²SCAN+rVV10's value. RPBE, without dispersion, has the same sign as r²SCAN+rVV10."}], "notes": ["In the search for the surface with 2 NMe₂ on its Hf atom and 2 F fewer, the learned potential met a form 0.39 eV below its own lowest, in which a ligand broke up or bonded to another atom than a metal's, and which DFT didn't calculate. That form was passed over, so the state may be metastable."], "states": {"about": "All of these are r²SCAN+rVV10's, unless a key names another method. An atom's number is its place in the cell, and a bonded neighbour is any atom within about 1.3 times the sum of the covalent radii. A slab's gap and edges are those of the whole thin slab at its k-points, surface states and underside included, so they aren't the material's own. Where a molecule has no bound empty level, its LUMO is a state of its box. The dipole is the whole cell's, and is positive where its positive end is on top. Numbers differ from state to state. Positions are those of the reacting atom, its ligands and their bonded neighbours, or of the atoms around a vacancy, with the vacuum along +z.", "each": [{"state": "the starting surface", "formula": "Hf₃₉F₁₅₆", "bonded_neighbours_Å": {"Hf13": "F174 1.88, F175 1.88, F153 2.07, F76 2.08, F77 2.09, F82 2.13"}, "bonds_that_tie_it_to_the_surface_Å": {"Hf13": [2.07, 2.08, 2.09, 2.13]}, "bader_charges_e": {"Hf13": 2.89}, "gap_eV": {"r²SCAN+rVV10": 6.02, "HSE06-D3(BJ)": 7.61}, "band_edges_from_the_vacuum_eV": {"r²SCAN+rVV10": {"highest_filled": -10.51, "lowest_empty": -4.49}, "HSE06-D3(BJ)": {"highest_filled": -11.7, "lowest_empty": -4.09}}, "dipole_e_Å": -0.11, "positions_Å": "Hf13 6.33 10.29 19.48; F76 5.63 12.05 18.63; F77 7.32 10.35 17.64; F82 4.81 9.64 18.13; F153 6.89 8.31 19.21; F174 7.81 11.00 20.38; F175 5.08 10.06 20.86"}, {"state": "the surface with 1 NMe₂ on its Hf atom and 1 F fewer", "formula": "Hf₃₉C₂H₆NF₁₅₅", "other_starts_relaxed_by_dft_lie_higher_by_eV": [0.0, 0.01, 0.07], "bonded_neighbours_Å": {"Hf13": "F174 1.89, F77 2.09, F76 2.10, F153 2.11, F82 2.19, N195 1.98"}, "bonds_that_tie_it_to_the_surface_Å": {"Hf13": [2.09, 2.1, 2.11, 2.19]}, "ligands'_bonds_to_metal_atoms_Å": ["NMe₂: N195–Hf13 1.98"], "rise_from_its_starting_place_Å": 0.03, "bader_charges_e": {"Hf13": 2.75, "N195": -1.26, "sum over the ligands": -0.44}, "gap_eV": {"r²SCAN+rVV10": 2.38, "HSE06-D3(BJ)": 3.41}, "dipole_e_Å": 0.25}, {"state": "the surface with 2 NMe₂ on its Hf atom and 2 F fewer", "formula": "Hf₃₉C₄H₁₂N₂F₁₅₄", "other_starts_relaxed_by_dft_lie_higher_by_eV": [0.0, 0.0, 1.24], "bonded_neighbours_Å": {"Hf13": "N194 1.99, N203 2.00, F153 2.12, F76 2.13, F77 2.14, F82 2.19"}, "bonds_that_tie_it_to_the_surface_Å": {"Hf13": [2.12, 2.13, 2.14, 2.19]}, "ligands'_bonds_to_metal_atoms_Å": ["NMe₂: N194–Hf13 1.99", "NMe₂: N203–Hf13 2.00"], "rise_from_its_starting_place_Å": 0.05, "bader_charges_e": {"Hf13": 2.64, "N194": -1.27, "N203": -1.27, "sum over the ligands": -0.97}, "gap_eV": {"r²SCAN+rVV10": 2.03, "HSE06-D3(BJ)": 3.05}, "band_edges_from_the_vacuum_eV": {"r²SCAN+rVV10": {"highest_filled": -5.82, "lowest_empty": -3.79}, "HSE06-D3(BJ)": {"highest_filled": -6.45, "lowest_empty": -3.4}}, "dipole_e_Å": 0.58, "positions_Å": "Hf13 6.33 10.28 19.52; F76 5.62 12.08 18.62; F77 7.29 10.33 17.61; F82 4.82 9.69 18.06; F153 6.91 8.27 19.16; N194 7.86 11.09 20.52; C195 8.34 10.62 21.80; C196 8.71 12.14 19.97; H197 7.71 9.82 22.19; H198 8.36 11.43 22.54; H199 9.36 10.22 21.71; H200 9.72 11.76 19.77; H201 8.78 12.99 20.66; H202 8.29 12.52 19.04; N203 5.03 9.79 20.97; C204 4.08 8.69 20.89; C205 4.89 10.53 22.21; H206 4.25 8.08 20.00; H207 3.05 9.05 20.87; H208 4.18 8.02 21.76; H209 5.60 11.35 22.26; H210 5.06 9.87 23.08; H211 3.88 10.94 22.30"}, {"state": "HNMe₂", "formula": "C₂H₇N", "bonded_neighbours_Å": {"H1": "N2 1.01"}, "bader_charges_e": {"H1": 0.34, "N2": -1.03}}, {"state": "HF", "formula": "HF", "bonded_neighbours_Å": {"H1": "F2 0.92"}, "bader_charges_e": {"H1": 0.72, "F2": -0.72}}, {"state": "the surface without its Hf atom and 4 F", "formula": "Hf₃₈F₁₅₂", "other_starts_relaxed_by_dft_lie_higher_by_eV": [0.0, 0.03, 0.03, 0.12], "bonded_neighbours_Å": {"F170": "Hf32 2.03, Hf9 2.42", "F75": "Hf35 2.17, Hf11 2.18", "Hf9": "8 F at 1.87 to 2.57", "Hf35": "F174 1.87, F149 2.04, F161 2.04, F155 2.13, F139 2.15, F75 2.17, F152 2.21", "Hf32": "F170 2.03, F152 2.04, F79 2.04, F80 2.07, F73 2.10, F154 2.11, F142 2.14", "F149": "Hf35 2.04, Hf20 2.21", "Hf20": "8 F at 1.90 to 2.27"}, "gap_eV": {"r²SCAN+rVV10": 6.05, "HSE06-D3(BJ)": 7.62}, "dipole_e_Å": 0.03, "positions_Å": "Hf9 4.80 12.93 17.19; Hf20 10.87 8.55 17.15; Hf32 4.08 8.89 16.50; Hf35 7.25 6.85 17.81; F75 7.18 8.93 17.17; F149 9.14 7.55 18.10; F170 4.79 10.53 17.47"}, {"state": "HfF₂(NMe₂)₂", "formula": "HfC₄H₁₂N₂F₂", "bonded_neighbours_Å": {"Hf1": "F2 1.91, F3 1.92, N4 2.00, N13 2.01"}, "bader_charges_e": {"Hf1": 2.56, "F2": -0.73, "F3": -0.73, "N4": -1.28, "N13": -1.28}, "homo_lumo_gap_eV": {"r²SCAN+rVV10": 4.89, "HSE06-D3(BJ)": 5.42}, "positions_Å": "Hf1 9.34 9.33 9.29; F2 8.39 10.34 10.62; F3 10.22 10.46 8.01; N4 8.12 8.03 8.38; C5 8.61 7.43 7.15; C6 6.78 7.60 8.72; H7 7.97 7.67 6.29; H8 8.66 6.34 7.23; H9 9.62 7.79 6.92; H10 6.06 7.84 7.93; H11 6.45 8.08 9.64; H12 6.74 6.51 8.88; N13 10.76 8.22 10.18; C14 11.80 9.01 10.81; C15 10.96 6.80 10.31; H16 11.62 10.08 10.68; H17 12.79 8.80 10.36; H18 11.87 8.81 11.88; H19 10.99 6.50 11.37; H20 11.92 6.49 9.86; H21 10.16 6.25 9.82"}, {"state": "HfF₄", "formula": "HfF₄", "bonded_neighbours_Å": {"Hf1": "F5 1.89, F2 1.89, F4 1.89, F3 1.89"}, "bader_charges_e": {"Hf1": 2.78, "F5": -0.69}}, {"state": "Ga(NMe₂)₃", "formula": "GaC₆H₁₈N₃", "bonded_neighbours_Å": {"Ga1": "N11 1.81, N20 1.81, N2 1.81"}, "bader_charges_e": {"Ga1": 1.65, "N20": -1.27}}, {"state": "GaF(NMe₂)₂", "formula": "GaC₄H₁₂N₂F", "bonded_neighbours_Å": {"Ga1": "F2 1.76, N3 1.79, N12 1.79"}, "bader_charges_e": {"Ga1": 1.75, "F2": -0.75, "N12": -1.28}}]}, "run_times": ["r²SCAN+rVV10 relaxation in our DFT code, with the learned potential PET-MAD choosing the steps, 19 runs (190 to 211 atoms): 114 to 1,216 s each on 16 vCPUs (AMD EPYC, Intel Xeon).", "r²SCAN+rVV10 single point in our DFT code, with a search for lower electronic states, 19 runs (190 to 211 atoms): 252 to 1,112 s each on 16 vCPUs (AMD EPYC, Intel Xeon, Intel Xeon 6975P-C, Intel Xeon Platinum 8375C).", "search for low forms with the learned potential PET-MAD and D3(BJ), 8 runs (190 to 211 atoms): 2,804 to 8,924 s each on 16 vCPUs (AMD EPYC, Intel Xeon).", "rev-vdW-DF2 single point in our DFT code, with a search for lower electronic states, 5 runs (190 to 211 atoms): 109 to 421 s each on 16 vCPUs (AMD EPYC, Intel Xeon).", "RPBE single point in our DFT code, with a search for lower electronic states, 5 runs (190 to 211 atoms): 140 to 268 s each on 16 vCPUs (AMD EPYC, Intel Xeon).", "HSE06-D3(BJ) single point in our DFT code, with a search for lower electronic states (195 atoms): 31 s on one H200.", "ωB97M-V single point in our DFT code, with a search for lower electronic states (195 atoms): 111 s on one H200.", "HSE06-D3(BJ) single point in our DFT code, with a search for lower electronic states, 4 runs (190 to 211 atoms): 33 to 52 s each on one H100.", "ωB97M-V single point in our DFT code, with a search for lower electronic states, 4 runs (190 to 211 atoms): 108 to 138 s each on one H100.", "search for a molecule's low forms with the learned potential OrbMol-v2, 6 runs (2 to 28 atoms): 16 to 105 s each on 8 vCPUs (AMD EPYC, Intel Xeon).", "r²SCAN+rVV10 relaxation of a molecule in our DFT code, with the learned potential OrbMol-v2 choosing the steps, 6 runs (2 to 28 atoms): 12 to 103 s each on 16 vCPUs (AMD EPYC).", "r²SCAN+rVV10 single point of a molecule in our DFT code, with a search for lower electronic states, 3 runs (2 to 10 atoms): 32 to 57 s each on 8 vCPUs (AMD EPYC).", "rev-vdW-DF2 single point of a molecule in our DFT code, with a search for lower electronic states, 3 runs (2 to 10 atoms): 18 to 26 s each on 8 vCPUs (AMD EPYC).", "RPBE single point of a molecule in our DFT code, with a search for lower electronic states, 3 runs (2 to 10 atoms): 9 to 13 s each on 8 vCPUs (AMD EPYC).", "HSE06-D3(BJ) single point of a molecule in our DFT code, with a search for lower electronic states, 2 runs (2 to 10 atoms): 19 to 29 s each on 8 vCPUs (AMD EPYC).", "ωB97M-V single point of a molecule in our DFT code, with a search for lower electronic states, 2 runs (2 to 10 atoms): 66 to 83 s each on 8 vCPUs (AMD EPYC).", "r²SCAN+rVV10 single point of a molecule in our DFT code, with a search for lower electronic states, 3 runs (20 to 28 atoms): 36 to 92 s each on 16 vCPUs (AMD EPYC).", "rev-vdW-DF2 single point of a molecule in our DFT code, with a search for lower electronic states, 3 runs (20 to 28 atoms): 24 to 84 s each on 16 vCPUs (AMD EPYC, Intel Xeon).", "RPBE single point of a molecule in our DFT code, with a search for lower electronic states, 3 runs (20 to 28 atoms): 15 to 26 s each on 16 vCPUs (AMD EPYC, Intel Xeon).", "HSE06-D3(BJ) single point of a molecule in our DFT code, with a search for lower electronic states, 4 runs (5 to 28 atoms): 11 to 22 s each on one H200.", "ωB97M-V single point of a molecule in our DFT code, with a search for lower electronic states, 3 runs (20 to 28 atoms): 17 to 38 s each on one H200.", "ωB97M-V single point of a molecule in our DFT code, with a search for lower electronic states (5 atoms): 17 s on one H100.", "r²SCAN+rVV10 single point of the bulk crystal in our DFT code, with a search for lower electronic states (30 atoms): 32 s on 16 vCPUs (AMD EPYC).", "rev-vdW-DF2 single point of the bulk crystal in our DFT code, with a search for lower electronic states (30 atoms): 13 s on 16 vCPUs (AMD EPYC).", "RPBE single point of the bulk crystal in our DFT code, with a search for lower electronic states (30 atoms): 12 s on 16 vCPUs (AMD EPYC).", "HSE06-D3(BJ) single point of the bulk crystal in our DFT code, with a search for lower electronic states (30 atoms): 26 s on one H200.", "ωB97M-V single point of the bulk crystal in our DFT code, with a search for lower electronic states (30 atoms): 43 s on one H200."]}